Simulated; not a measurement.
{"formula": "Ra3In2O5Br2", "space_group": "I4/mmm", "property": "spin–orbit splittings at the band edges", "method": {"name": "r²SCAN with spin–orbit coupling", "program": "dft", "known_error": "In our tests on 11 semiconductors with no atom heavier than tellurium, r²SCAN's split-off energies were typically 5% under the measured ones (in Carrier and Wei, arXiv:cond-mat/0403409), while its gaps are usually too narrow, and its spin splittings have had only one test against measurement (Sakano et al., arXiv:1205.3005)."}, "notes": ["The bands, and so the gap, were made self-consistent with spin–orbit coupling, with no atom moved.", "The crystal has an inversion, which with time reversal keeps every level twofold, so no band's spins are split.", "Coordinates of k are in the reciprocal axes of the conventional cell.", "The remaining notes are on the crystal's structure and ground state.", "Nearly all the compounds of Ra from which the hull is built are copies of like elements' compounds, so a missing competing phase is likelier than usual.", "The gap of an oxide of Zn, Cd, In or tetravalent Sn in r²SCAN is often half the real one."], "values": {"r²SCAN_gap_without_the_coupling_eV": 1.69, "r²SCAN_gap_with_the_coupling_eV": 1.69, "valence_top_at": "zone-boundary point k = (0.5, 0.5, 0)", "conduction_bottom_at": "Γ", "valence_spin_splitting_meV": 0, "valence_spin_splitting_coefficient_α_eV_Å": 0, "conduction_spin_splitting_meV": 0, "conduction_spin_splitting_coefficient_α_eV_Å": 0}, "structure": {"cell": {"a": 4.329, "c": 26.867}, "sites": [["Ra", "2a", 0, 0, 0], ["Ra", "4e", 0, 0, 0.1532], ["In", "4e", 0, 0, 0.423], ["O", "2b", 0, 0, 0.5], ["O", "8g", 0, 0.5, 0.0872], ["Br", "4e", 0, 0, 0.2958]], "relaxed_in": "r²SCAN", "starting_structure": "a guess, made by putting other elements into another crystal's structure, with its cell estimated from like compounds, by learned potentials and a fit to DFT's volumes"}, "ground_state": {"method": "r²SCAN", "program": "dft", "energy_above_hull_meV_per_atom": 1, "magnetic_order": "none"}, "notes_on_the_results": {"notes": ["Without the coupling, neither edge is a threefold level that lies clear of the other bands, so no split-off energy is given."]}, "run_times": {"this_property": ["r²SCAN+SOC single point with band energies (12 atoms, 49 k-points, with a search for the band edges over many further k-points): 4.0 min on 16 vCPUs (Intel Xeon)."]}}